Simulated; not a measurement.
{"formula": "ZrCuSn", "space_group": "P6_3/mmc", "property": "electric field gradients and quadrupole couplings", "method": {"name": "r²SCAN", "program": "dft", "known_error": "In our tests on 74 crystals, 83 quadrupole couplings of various elements lay typically 10% from the measured ones, and within 25% four times in five, though small ones can be far off."}, "notes": ["The gradients are for atoms at rest. Vzz is the tensor's principal value of largest size. A coupling is the size of eQVzz/h, for the isotope's tabulated quadrupole moment Q (Stone, IAEA, INDC(NDS)-0833, 2021).", "Spin–orbit coupling is left out, which can move the gradients at and beside Sn. In our tests it moved some heavy elements' by next to nothing, and Bi's in Bi₂Se₃ by over half."], "caution": "Some of these results are doubtful; see the notes after them.", "values": {"sites": {"Zr": {"Vzz_1e21_V_per_m2": -10.4, "asymmetry": 0.0, "isotope": "91Zr", "quadrupole_coupling_size_MHz": 44.1, "highest_NQR_line_MHz": 13.2}, "Cu": {"Vzz_1e21_V_per_m2": -0.56, "asymmetry": 0.0, "Vzz_axis": "along c", "isotope": "63Cu", "quadrupole_coupling_size_MHz": 2.98, "highest_NQR_line_MHz": 1.49}, "Sn": {"Vzz_1e21_V_per_m2": 8.41, "asymmetry": 0.0}}}, "structure": {"cell": {"a": 4.452, "c": 6.503}, "sites": [["Zr", "2a", 0, 0, 0], ["Cu", "2c", "1/3", "2/3", 0.25], ["Sn", "2d", "1/3", "2/3", 0.75]], "relaxed_in": "r²SCAN", "starting_structure": "a calculated one from the Open Quantum Materials Database"}, "ground_state": {"method": "r²SCAN", "program": "dft", "energy_above_hull_meV_per_atom": 20, "magnetic_order": "none"}, "notes_on_the_results": {"notes": ["At Cu, a coarser mesh of k-points changes the gradient by 16%.", "By Löwdin's projections, Cu's d orbitals hold 9.73 electrons, and dxy + dx²−y² − (dxz + dyz)/2 − dz² is −0.07, with z along the axis of Vzz. These counts move charge from anions to cations, so they compare only between sites with like neighbours, and to about 0.03 electron. A positive imbalance makes Vzz more positive, but uneven p orbitals, which aren't counted, often outweigh it.", "At Zr and Sn, a coarser mesh of k-points may change the gradient by up to a quarter, or by 0.04 × 10²¹ V/m² where it is small.", "The remaining notes are on the crystal's structure and ground state.", "The crystal lies 20 meV per atom above another structure of this formula, one from the Materials Project in space group Pnma."]}, "run_times": {"this_property": ["r²SCAN single point with electric field gradients, 2 runs (6 atoms): 22 s (1,960 k-points) and 50 s (4,212 k-points) on 4 vCPUs (Intel Xeon).", "r²SCAN single point (6 atoms, 968 k-points): 18 s on 4 vCPUs (Intel Xeon).", "Together these used 6.0 vCPU-minutes."]}}